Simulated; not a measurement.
{"formula": "Nb4Ir5Zn", "space_group": "P4/mmm", "property": "electric field gradients and quadrupole couplings", "method": {"name": "r²SCAN", "program": "dft", "known_error": "These runs use's own PAW data, which differ from the ground state's."}, "notes": ["The gradients are for atoms at rest. Vzz is the tensor's principal value of largest size. A coupling is the size of eQVzz/h, for the isotope's tabulated quadrupole moment Q (Stone, IAEA, INDC(NDS)-0833, 2021). A site's number counts its element's sites in the structure's order.", "Spin–orbit coupling is left out, which can move the gradients at and beside Ir. In our tests it moved some heavy elements' by next to nothing, and Bi's in Bi₂Se₃ by over half."], "caution": "Some of these results are doubtful; see the notes after them.", "values": {"sites": {"Nb1": {"Vzz_1e21_V_per_m2": null}, "Nb2": {"Vzz_1e21_V_per_m2": -0.47, "asymmetry": 0.0, "isotope": "93Nb", "quadrupole_coupling_size_MHz": 3.61, "highest_NQR_line_MHz": 0.602}, "Ir1": {"Vzz_1e21_V_per_m2": 4.15, "asymmetry": 0.0, "Vzz_axis": "along c", "isotope": "191Ir", "quadrupole_coupling_size_MHz": 81.8, "highest_NQR_line_MHz": 40.9}, "Ir2": {"Vzz_1e21_V_per_m2": 8.52, "asymmetry": 0.0, "Vzz_axis": "along c", "isotope": "191Ir", "quadrupole_coupling_size_MHz": 168, "highest_NQR_line_MHz": 84.0}, "Ir3": {"Vzz_1e21_V_per_m2": 10.4, "asymmetry": 0.0, "Vzz_axis": "along c", "isotope": "191Ir", "quadrupole_coupling_size_MHz": 205, "highest_NQR_line_MHz": 103}, "Zn": {"Vzz_1e21_V_per_m2": -0.31, "asymmetry": 0.0, "isotope": "67Zn", "quadrupole_coupling_size_MHz": 0.917, "highest_NQR_line_MHz": 0.275}}}, "structure": {"cell": {"a": 2.884, "c": 18.533}, "sites": [["Nb", "2g", 0, 0, 0.1033], ["Nb", "2g", 0, 0, 0.311], ["Ir", "1c", 0.5, 0.5, 0], ["Ir", "2h", 0.5, 0.5, 0.207], ["Ir", "2h", 0.5, 0.5, 0.4097], ["Zn", "1b", 0, 0, 0.5]], "relaxed_in": "r²SCAN", "starting_structure": "a calculated one from the Alexandria database"}, "ground_state": {"method": "r²SCAN", "program": "dft", "energy_above_hull_meV_per_atom": 47, "magnetic_order": "none"}, "notes_on_the_results": {"notes": ["In 10²¹ V/m², Vzz comes out as −0.19 (asymmetry 0.00) at Nb1. That isn't given as a value, since it changes much with the k-points.", "At Ir3, a coarser mesh of k-points changes the gradient by 5%.", "By Löwdin's projections in the DFT code, Ir1's d orbitals hold 7.90 electrons, and dxy + dx²−y² − (dxz + dyz)/2 − dz² is 0.00, with z along the axis of Vzz; Ir2's d orbitals hold 7.92 electrons, and dxy + dx²−y² − (dxz + dyz)/2 − dz² is −0.03, with z along the axis of Vzz; Ir3's d orbitals hold 8.13 electrons, and dxy + dx²−y² − (dxz + dyz)/2 − dz² is −0.02, with z along the axis of Vzz. These counts move charge from anions to cations, so they compare only between sites with like neighbours, and to about 0.03 electron. A positive imbalance makes Vzz more positive, but uneven p orbitals, which aren't counted, often outweigh it.", "The gradient at Ir1, Ir2 and Ir3 is less sure than the known error says.", "At Nb2 and Zn, a coarser mesh of k-points may change the gradient by up to a quarter, or by 0.04 × 10²¹ V/m² where it is small."]}, "run_times": {"this_property": ["r²SCAN single point with electric field gradients (10 atoms, 2,400 k-points): 1.9 min on 4 vCPUs (Intel Xeon).", "r²SCAN single point with electric field gradients on a coarser k-mesh as a check (10 atoms, 1,296 k-points): 34 s on 4 vCPUs (Intel Xeon).", "r²SCAN single point (10 atoms, 576 k-points): 35 s on 4 vCPUs (AMD EPYC).", "Together these used 12 vCPU-minutes."]}}